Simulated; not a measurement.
{"step": "SiH2OH* → SiH2* + OH*", "face": "CsCl-type RuSi(110)", "about": "Part of a network of reactions for the thermal atomic layer deposition of RuSi on itself. The slab was cut from the crystal at rev-vdW-DF2's lattice (a = 2.931 Å), and is 6.3 Å thick, with its lowest 50% of atoms held and Ru and Si outermost. In rev-vdW-DF2 it had the lowest surface energy of 8 endings of 5 low-index faces that aren't polar, each in its smallest cell, at chemical potentials midway between those of the film's equilibria with its two neighbouring solids. In rev-vdW-DF2's tests of this slab with Cl, CO and an adatom, a finer k-mesh than the energies' moved an energy of adsorption by up to 0.03 eV (1.5%), a wider cell (where the site was the same) by 0.02 eV (1.1%), and more held layers by 0.04 eV (2.2%), where the percentages are of those energies' mean size. The film is taken to be this form of the crystal, though it may grow in another, or be amorphous.", "method": "Plane-wave PAW DFT in our DFT code. rev-vdW-DF2 made the structures and vibrations, from starts that learned potentials proposed, and r²SCAN+rVV10, optB88-vdW and RPBE are single points on those structures. optB88-vdW is close kin to rev-vdW-DF2, so their agreement shows little, and RPBE has no dispersion, so it binds large fragments too weakly. A star marks what is adsorbed. Each fragment is alone in its cell on a clean face, where a film that grows is crowded and rough. Energies are electronic, with no zero-point energy unless they say so. The slab is Ru32Si32, with its lowest 32 atoms held, in a cell of 0.97 nm² by 22.5 Å, with a dipole correction. Its k-mesh is 2×2 shifted for structures and 3×3 for energies, which are extrapolated from a Gaussian smearing of 0.2 eV. Each energy had a search for lower electronic states. rev-vdW-DF2's also tested for a magnet, and the other methods have spin only where it found one. Wavenumbers are with the slab held still, so by the reduced mass the stretch of a bond to one of its atoms is too low, by up to about half where that atom is much the lighter. Reactants and products are each at their lowest found, and apart, from runs that aren't among those timed here. Atoms count as bonded within 1.22 times the sum of their covalent radii plus 0.1 Å, and hollows of different stacking aren't told apart.", "search": "The learned potential PET-MAD began 18 scans and 40 guesses with the bonds half made, and refined the lowest, which it also tried at 24 other places. Another learned potential climbed from 32 copies of the lowest tops. DFT tried 3 of the lowest paths, and a lower one may exist. Moves between sites and conformers are taken to be faster than the step. One calculator jumped between all these structures, which is the likely cause of any warning on its trajectory's energy.", "known_errors": ["Against 15 barriers of small molecules on Ru, Rh, Ir and NiAl, derived from measurements (three are those of functionals that match molecular beams, one of them RPBE), the mean absolute error was 0.41 eV (46% of the mean size) in rev-vdW-DF2, 0.50 (55%) in r²SCAN+rVV10, 0.35 (39%) in optB88-vdW and 0.16 (18%) in RPBE. On average rev-vdW-DF2 put the 7 from the gas 0.56 eV (77%) too low, the 5 splittings on the surface 0.29 eV (31%) too low and the 3 recombinations 0.28 eV (22%) too high. In rev-vdW-DF2, 29 differences between them of over 0.2 eV (0.87 on average) were 58% off, and 86% had the right sign. So rev-vdW-DF2 missed our pass mark (0.2 eV and 25%, with differences under 50% off and 85% right in sign). RPBE met it. Trends between faces are barely tested. No measured case had a halogen, a precursor or a large ligand, or was on Mo or a silicide.", "A random 162 steps were searched again on PET-MAD alone, about three times as hard and from another seed. In rev-vdW-DF2 its top was over 0.1 eV lower (about 14% of a typical barrier) in 24, and that much higher in 11. Only 10 of the lower ones were converged saddles that lead to the products, and those were at most 0.5 eV lower.", "As a test of the program alone, VASP made r²SCAN+rVV10 single points on the same structures for 1099 steps of smaller fragments without spin. Its barriers differed from our DFT code's by a mean 0.004 eV (0.6% of their mean size), and by at most 0.03."], "outcome": "The top is a saddle that was converged on DFT's forces, with a negative curvature along its mode. DFT relaxations from its two sides gave the structures before and after it. Those could stop at 0.05 eV/Å, so either may be a shelf and no true minimum. The saddle's mode hardly changes the reacting O–Si distance, so it's mainly another motion, such as a turn, a slide or an approach to the slab.", "top_above_the_reactants_eV": {"r²SCAN+rVV10": 1.49, "optB88-vdW": 1.2, "RPBE": 1.4}, "reaction_energy_eV": {"rev-vdW-DF2": 0.93, "r²SCAN+rVV10": 1.09, "optB88-vdW": 0.76, "RPBE": 0.89, "range": "0.33 eV, 36% of their mean size (0.33 eV without RPBE)", "signs": "agree"}, "rates": {"about": "By transition-state theory, at kT/h over the highest in free energy of the top and the two sides, with no tunnelling, diffusion or count of equivalent paths. Where two fragments meet, a constant is per site, and is to be multiplied by both coverages. The adsorbate's atoms vibrate harmonically on a rigid slab, with imaginary modes and those under 50 cm⁻¹ raised to that, which understates the entropy of what is loosely bound.", "°C": [200, 300, 400], "forward": {"rev-vdW-DF2_zero_point_change_to_the_top_eV": -0.05, "rev-vdW-DF2_prefactor_over_the_top_at_300_°C_per_s": "9.3e+12", "log10_rate_constant_per_s": {"rev-vdW-DF2": [-1.1, 1.4, 3.2], "r²SCAN+rVV10": [-2.5, 0.3, 2.2], "optB88-vdW": [0.7, 2.9, 4.4], "RPBE": [-1.5, 1.1, 2.9], "range": [3.2, 2.6, 2.2], "range_without_RPBE": [3.2, 2.6, 2.2]}}, "backward": {"rev-vdW-DF2_zero_point_change_to_the_top_eV": -0.02, "rev-vdW-DF2_prefactor_over_the_top_at_300_°C_per_s": "4.5e+12", "log10_rate_constant_per_s": {"rev-vdW-DF2": [8.3, 9.1, 9.6], "r²SCAN+rVV10": [8.6, 9.3, 9.8], "optB88-vdW": [8.2, 9.0, 9.6], "RPBE": [7.4, 8.4, 9.0], "range": [1.2, 0.9, 0.8], "range_without_RPBE": [0.4, 0.3, 0.2]}}}, "in_rev-vdW-DF2": {"apart": {"SiH2OH*": "Si to 2 Ru; H to 1 Ru", "OH*": "O to 1 Si", "SiH2*": "Si to 2 Ru and 2 Si"}, "along_the_path": {"before": {"eV_against_the_top_on_the_structures_mesh": -1.33, "parting_O1–Si3_Å": 1.67, "bonded": "Si to 2 Ru; H to 1 Ru"}, "top": {"eV_against_the_top_on_the_structures_mesh": 0.0, "parting_O1–Si3_Å": 3.05, "bonded": "O to 1 Si; Si to 2 Ru and 1 Si"}, "after": {"eV_against_the_top_on_the_structures_mesh": -0.09, "parting_O1–Si3_Å": 3.04, "bonded": "O to 1 Si; Si to 2 Ru and 1 Si"}}, "at_the_top": {"bonds_to_the_slab_Å": {"O1–Si(s)": [1.68], "Si3–Ru(s)": [2.36, 2.75], "Si3–Si(s)": [2.55]}, "own_bonds_Å": {"O1–H2": 0.97, "Si3–H4": 1.5, "Si3–H5": 1.5}, "bader_charge_e": -0.55, "bader_charges_e": {"O1": -1.37, "H2": 0.56, "Si3": 1.49, "H4": -0.63, "H5": -0.61}, "work_function_eV": {"clean": 5.14, "with_it": 4.97}, "d_band_centre_of_the_bonded_atoms_when_clean_eV": -1.33, "largest_move_of_a_slab_atom_Å": 0.74, "wavenumbers_cm-1": "97i 100 117 175 195 262 321 422 527 612 811 927 2075 2107 3669", "structure_Å": "O1 0.00 0.00 2.37; H2 0.57 -0.72 2.70; Si3 -2.33 1.90 1.90; H4 -3.06 2.94 2.72; H5 -2.44 0.66 2.73; Si(s) -0.08 0.11 0.70; Si(s) -3.81 2.48 -0.10; Ru(s) -2.88 0.09 -0.09; Ru(s) -1.06 2.33 -0.04"}}, "run_times": ["a search for a fragment's poses with the learned potential PET-MAD (69 atoms): 219 s on 16 vCPUs (Intel Xeon).", "a search for a step's saddles with the learned potential PET-MAD (69 atoms): 644 s on 16 vCPUs (AMD EPYC).", "rev-vdW-DF2 search for a saddle and its ends in our DFT code, with the learned potential PET-MAD choosing the steps, 2 runs (69 atoms): 122 to 926 s each on 16 vCPUs (AMD EPYC).", "rev-vdW-DF2 relaxation of a slab in our DFT code (64 atoms): 22 s on 16 vCPUs (AMD EPYC).", "rev-vdW-DF2 single point on a slab in our DFT code, with a search for lower electronic states, 3 runs (64 to 69 atoms): 13 to 227 s each on 16 vCPUs (AMD EPYC).", "r²SCAN+rVV10 single point on a slab in our DFT code, with a search for lower electronic states, 2 runs (64 to 69 atoms): 57 to 128 s each on 16 vCPUs (AMD EPYC).", "optB88-vdW single point on a slab in our DFT code, with a search for lower electronic states, 2 runs (64 to 69 atoms): 25 to 40 s each on 16 vCPUs (AMD EPYC).", "RPBE single point on a slab in our DFT code, with a search for lower electronic states, 2 runs (64 to 69 atoms): 15 to 33 s each on 16 vCPUs (AMD EPYC).", "searches for saddles and their ends with a learned potential, and not DFT (69 atoms): 26 s on one shared H100.", "rev-vdW-DF2 force constants of an adsorbate by finite differences in our DFT code (69 atoms): 328 s on 16 vCPUs (AMD EPYC)."]}